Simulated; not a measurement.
{"formula": "V2S3", "space_group": "P2_1/m", "property": "band gap", "method": {"name": "HSE06, without phonons or spin–orbit coupling", "program": "dft", "known_error": "In our tests on 44 magnetic insulators of 3d metals, HSE06 missed the measured gap, mostly an edge of absorption, by 0.7 eV on average, and was usually too wide."}, "notes": ["Whether the gap is direct is judged in the zone of the magnetic cell, which is twice as large as the crystal's primitive cell and folds its bands.", "HSE06 can open a false gap in a magnetic chalcogenide, pnictide or intermetallic compound of V, Cr, Fe, Co or Ni that is really a metal, or make a real gap far too wide: in one of our tests three times the measured one.", "The remaining notes are on the crystal's structure and ground state.", "r²SCAN can choose the wrong magnetic order, or give one to a crystal that really has none."], "caution": "Some of these results are doubtful; see the notes after them.", "structure": {"cell": {"a": 5.979, "b": 3.475, "c": 8.516, "beta": 102.98}, "sites": [["V", "2e", 0.115, 0.25, 0.1429], ["V", "2e", 0.2905, 0.25, 0.5097], ["S", "2e", 0.5176, 0.25, 0.3217], ["S", "2e", 0.7473, 0.25, -0.0015], ["S", "2e", 0.961, 0.25, 0.6541]], "relaxed_in": "r²SCAN", "starting_structure": "a calculated one, made by putting other elements into a structure from the Materials Project or the Crystallography Open Database and relaxing it with the learned potential PET-OMat"}, "values": {"band_gap_eV": 1.09, "gap_type": "indirect", "least_direct_gap_eV": 1.24}, "ground_state": {"method": "r²SCAN", "program": "dft", "energy_above_hull_meV_per_atom": 18, "band_gap_eV": 0.22, "magnetic_order": "antiferromagnetic"}, "notes_on_the_results": {"notes": ["HSE06's state is the lower of two that were found with the d or f orbitals filled differently, by 7 meV per atom.", "The remaining notes are on the crystal's structure and ground state.", "Calculated moments can open a gap as narrow as this crystal's in one that is really a metal, as r²SCAN's do in TaSe₂, though a real gap may also be wider."]}, "run_times": {"this_property": ["HSE06 single point with band energies (20 atoms, 30 k-points, bands at 7 k-points, spin-polarised): 70 s on 16 vCPUs (AMD EPYC).", "PBEsol+U single point, 6 runs (20 atoms, 15 k-points, spin-polarised): 11 to 30 s each on 4 vCPUs (AMD EPYC), summing to 1.9 min.", "PBEsol+U search for the lowest filling of the orbitals (20 atoms, 15 k-points, spin-polarised, light settings): 4.0 min on 4 vCPUs (AMD EPYC).", "HSE06 single point with band energies (20 atoms, 30 k-points, bands at 7 k-points, spin-polarised): 10 min on 16 vCPUs (AMD EPYC).", "Together these used 3.5 vCPU-hours."]}}